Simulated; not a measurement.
{"formula": "Ca3Pd7Si4", "space_group": "C2/m", "property": "surface energy and work function", "of": {"face": "(0 0 1)", "terminations": ["Si, with PdSi at 0.80 Å beneath it as cut", "Pd, with Ca at 0.32 Å beneath it as cut"]}, "method": {"name": "r²SCAN on a slab", "program": "dft", "known_error": "In our r²SCAN tests, work functions were 0.2 eV too low on average and up to 0.7 (37 faces of 16 crystals), and five elements' mean surface energies within 21% of measurement; compounds' are untested."}, "notes": ["The surface stress is rough: in our test on one face of a metal, it went from 0.8 to 1.9 N/m with the mesh and the thickness.", "The cut breaks 19.1 Ca–Pd (3.06 to 3.33 Å), 12.8 Pd–Si (2.49 to 2.58 Å), 9.6 Ca–Si (2.96 to 3.11 Å) and 3.2 Pd–Pd (2.78 Å) bonds per nm², for the two new faces together.", "The slab's two sides differ, so its energy and stress are their means, and any pair of numbers is in the order of the terminations.", "The slab is bare and stoichiometric. A learned potential (PET-OMat) chose its cut and starting positions, from which r²SCAN relaxed it, with its middle held. A reconstruction may have been missed, and no other thickness was tried."], "structure": {"cell": {"a": 15.56, "b": 4.028, "c": 9.395, "beta": 125.49}, "sites": [["Ca", "2a", 0, 0, 0], ["Ca", "4i", 0.3309, 0, 0.3362], ["Pd", "2c", 0, 0, 0.5], ["Pd", "4i", 0.1702, 0, 0.4193], ["Pd", "4i", 0.3038, 0, 0.958], ["Pd", "4i", 0.4944, 0, 0.7307], ["Si", "4i", 0.1124, 0, 0.8322], ["Si", "4i", 0.3343, 0, 0.7245]], "relaxed_in": "r²SCAN", "starting_structure": "a calculated one from the Alexandria database", "slab": {"atoms": 28, "thickness_A": 15.3, "surface_cell": {"a": 4.03, "b": 8.04, "gamma": 104.5}}}, "values": {"mean_surface_energy_J_per_m2": 1.21, "work_function_eV": [4.29, 3.18], "mean_tensile_surface_stress_averaged_over_directions_N_per_m": -0.3, "outer_atoms_move_out_from_slab_middle_A": [{"Si": -0.31}, {"Pd": -0.32}]}, "ground_state": {"method": "r²SCAN", "program": "dft", "energy_above_hull_meV_per_atom": 42, "magnetic_order": "none"}, "notes_on_the_results": {"notes": ["Another cut of this face gives 1.18 J/m², as the mean of its two sides.", "Another cut of this face gives 1.26 J/m²."]}, "run_times": {"this_property": ["The learned potential PET-OMat, first guess at the structure, which DFT may not use (14 atoms): 18 s on 4 vCPUs (AMD EPYC).", "The learned potential PET-OMat, screening and relaxations of candidate slabs, 4 runs (at most 112 atoms): from 51 s (1 face) to 7.8 min (14 faces) on 16 vCPUs (AMD EPYC), summing to 11 min.", "r²SCAN relaxation in a fixed cell (70 atoms, 15 k-points, cell with vacuum, 5 steps): 6 s on one H100 GPU.", "r²SCAN relaxation in a fixed cell, 4 runs (cell with vacuum): from 37 s (28 atoms, 45 k-points, 5 steps) to 3.2 min (56 atoms, 25 k-points, 10 steps) on 16 vCPUs, summing to 7.2 min.", "r²SCAN single point, 9 runs: from 26 s (14 atoms, 882 k-points) to 4.7 min (70 atoms, 35 k-points, cell with vacuum) on 16 vCPUs, summing to 19 min.", "Together these used 9.9 vCPU-hours and 6 s of an H100.", "These runs were for 5 cuts of its faces together."]}}